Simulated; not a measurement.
{"material": "amorphous Y₀.₉Ga₀.₁O₁.₅ on Si", "family": "amorphous insulators on silicon, germanium and other cubic channels", "design": {"channel": "Si", "host": "Y", "guest": "Ga", "share": 0.1, "nitrogen": 0}, "what": "one periodic stack of amorphous Y₀.₉Ga₀.₁O₁.₅ and Si(001), with two interfaces", "formula": "Ga4Y40O82Si88", "method": "A stack is periodic, with two abrupt interfaces on Si(001), and has no native oxide, interlayer, hydrogen or fixed charge. The insulator has just enough extra anions to take the electrons of the faces' cut bonds. The insulator was melted and quenched between the faces by the learned potential PET-MAD, with every mass set to 25 u, under restraints that keep the channel whole, its back bonds free of anions, the anions apart and the film unpolarised. Then r²SCAN relaxed it for up to about eight steps at one k-point, with the channel's inner planes held, and lined up the two sides by the potentials at their atoms. The insulator's edges are medians over 6 cells of the glass alone, which PET-MAD quenched and r²SCAN relaxed. They are from PBE0 with 1/ε∞ of exact exchange, in one snapshot of PET-MAD's zero-point and 300 K vibrations. The channel's edges are HSE06's at r²SCAN's lattice, with the valence edge raised as spin–orbit coupling raises r²SCAN's. The code is our DFT code, but for the channel's lattice and spin–orbit shift and the glass's ε∞, which are VASP's.", "check_against_measurements": {"summary": "This method failed its check, against internal photoemission from one group on 12 channels and photoemission from seven groups on silicon. Between channels, a change in the insulator's conduction edge over the channel's valence edge was 0.68 eV off (root mean square), where 0.5 was allowed and predicting no change gives 0.70. A change of insulator was 0.69 eV off for electrons, against 0.64, and 0.87 for holes, against 0.92. Without silica, both were about twice as far off as predicting no change. Against internal photoemission, the conduction edges of insulators other than silica lay 0.5 eV too low on silicon, on average, and 0.5 eV too high on germanium. Barriers for holes were 0.7 eV too high on average, and Al₂O₃'s and HfO₂'s on silicon 0.9 to 2.3 eV too high. Nine of the alloy channels weren't compared, SiGe among them. The channel's gap, which the barrier for electrons subtracts, is unchecked, as are the density, the permittivity and the bonds.", "properties": {}}, "caveats": ["The potential feels no long-range field, and it sets where the ions near the interface end up, and so the interface's dipole. Melting eight pairs again in r²SCAN moved their mean barriers by up to 0.7 eV, and the standard errors leave that out.", "A stack has a gap if r²SCAN gives it over 0.3 eV at its one k-point. The others are averaged in, and the mean is unsound if they are the majority.", "By our own rule, a cell is partly crystallised if its cations' strongest Bragg peak is over half a perfect crystal's. Glassy ones have 0.15 to 0.4 of it, and some lie between.", "The hybrid's gaps of these glasses can miss those of real films by about 2 eV either way. Silica's is 9.9 eV against a measured 8.9 (Afanas'ev and Stesmans, 2000)."], "against_photoemission": "This very pair wasn't compared. In the check's Y₂O₃ on Si, the insulator's conduction edge over the channel's valence edge is 0.13 eV below the median of 2 series of measurements (whose values span 0.4 eV), and the barrier for holes is 0.14 eV below the median of 2 series of measurements (whose values span 0.8 eV). This design may miss by another amount.", "this_stack": {"electron_barrier_ev": 1.374, "hole_barrier_ev": 3.182, "r2scan_gap_at_one_k_point_ev": 1.28}, "mean_of_all_stacks": {"electron_barrier_ev": 1.651, "hole_barrier_ev": 2.909, "percent_with_a_gap": 100.0}, "partly_crystallised": false, "strongest_bragg_peak_of_the_cations": 0.264, "mean_atom_of_the_channel_faces": {"bonds_to_insulator_anions": 2.0, "bonds_to_insulator_cations": 0.0, "bonds_along_the_face": 0.0, "share_with_under_four_bonds": 0.0}, "largest_force_left_ev_angstrom": 0.405, "quench_ps": 13.8, "structure_from_learned_potential": {"lattice_angstrom": [[10.88, 0.0, 0.0], [0.0, 10.88, 0.0], [0.0, 0.0, 31.741]], "sites_fractional": [["Si", 0.0291, 0.0171, 0.4277], ["Si", 0.2242, 0.24, 0.4304], ["Si", 0.9747, 0.4851, 0.4233], ["Si", 0.2738, 0.7692, 0.4293], ["Si", 0.4869, 0.9733, 0.431], ["Si", 0.7811, 0.2647, 0.4293], ["Si", 0.5369, 0.5023, 0.4393], ["Si", 0.7254, 0.7303, 0.4274], ["Si", 0.12, 0.3721, 0.3838], ["Si", 0.3777, 0.1279, 0.3916], ["Si", 0.1343, 0.8751, 0.3849], ["Si", 0.3824, 0.6128, 0.3928], ["Si", 0.6318, 0.3718, 0.3886], ["Si", 0.8802, 0.1199, 0.386], ["Si", 0.618, 0.8691, 0.3842], ["Si", 0.8674, 0.6272, 0.3834], ["Si", 0.9977, 0.2475, 0.3414], ["Si", 0.2561, 0.0061, 0.3436], ["Si", 0.0008, 0.7524, 0.3433], ["Si", 0.2528, 0.5, 0.3451], ["Si", 0.4999, 0.2502, 0.3457], ["Si", 0.749, 0.9971, 0.3438], ["Si", 0.4944, 0.7407, 0.3436], ["Si", 0.7466, 0.4977, 0.3421], ["Si", 0.125, 0.125, 0.2999], ["Si", 0.375, 0.375, 0.2999], ["Si", 0.125, 0.625, 0.2999], ["Si", 0.375, 0.875, 0.2999], ["Si", 0.625, 0.125, 0.2999], ["Si", 0.875, 0.375, 0.2999], ["Si", 0.625, 0.625, 0.2999], ["Si", 0.875, 0.875, 0.2999], ["Si", 0.0, 0.0, 0.2571], ["Si", 0.25, 0.25, 0.2571], ["Si", 0.0, 0.5, 0.2571], ["Si", 0.25, 0.75, 0.2571], ["Si", 0.5, 0.0, 0.2571], ["Si", 0.75, 0.25, 0.2571], ["Si", 0.5, 0.5, 0.2571], ["Si", 0.75, 0.75, 0.2571], ["Si", 0.125, 0.375, 0.2142], ["Si", 0.375, 0.125, 0.2142], ["Si", 0.125, 0.875, 0.2142], ["Si", 0.375, 0.625, 0.2142], ["Si", 0.625, 0.375, 0.2142], ["Si", 0.875, 0.125, 0.2142], ["Si", 0.625, 0.875, 0.2142], ["Si", 0.875, 0.625, 0.2142], ["Si", 0.0, 0.25, 0.1714], ["Si", 0.25, 0.0, 0.1714], ["Si", 0.0, 0.75, 0.1714], ["Si", 0.25, 0.5, 0.1714], ["Si", 0.5, 0.25, 0.1714], ["Si", 0.75, 0.0, 0.1714], ["Si", 0.5, 0.75, 0.1714], ["Si", 0.75, 0.5, 0.1714], ["Si", 0.125, 0.125, 0.1285], ["Si", 0.375, 0.375, 0.1285], ["Si", 0.125, 0.625, 0.1285], ["Si", 0.375, 0.875, 0.1285], ["Si", 0.625, 0.125, 0.1285], ["Si", 0.875, 0.375, 0.1285], ["Si", 0.625, 0.625, 0.1285], ["Si", 0.875, 0.875, 0.1285], ["Si", 0.9973, 0.0014, 0.0831], ["Si", 0.2494, 0.2499, 0.0843], ["Si", 0.0007, 0.5, 0.0858], ["Si", 0.2489, 0.75, 0.0869], ["Si", 0.5034, 0.9974, 0.0852], ["Si", 0.7436, 0.2541, 0.0831], ["Si", 0.4977, 0.5, 0.0836], ["Si", 0.7485, 0.7537, 0.0835], ["Si", 0.1326, 0.3847, 0.0413], ["Si", 0.3693, 0.1134, 0.0429], ["Si", 0.1201, 0.8629, 0.0425], ["Si", 0.375, 0.6333, 0.0428], ["Si", 0.607, 0.3702, 0.0362], ["Si", 0.8716, 0.1313, 0.0393], ["Si", 0.6298, 0.8829, 0.038], ["Si", 0.87, 0.6195, 0.0426], ["Si", 0.977, 0.2889, 0.002], ["Si", 0.2652, 0.9646, 0.0008], ["Si", 0.0173, 0.715, 0.999], ["Si", 0.244, 0.5278, 0.9958], ["Si", 0.4947, 0.2101, 0.9929], ["Si", 0.7316, 0.0324, 0.9917], ["Si", 0.483, 0.7718, 0.9982], ["Si", 0.755, 0.4866, 0.9976], ["O", 0.3778, 0.8729, 0.4439], ["O", 0.8793, 0.0541, 0.5542], ["O", 0.6249, 0.045, 0.8633], ["O", 0.3217, 0.0131, 0.7886], ["O", 0.0668, 0.6021, 0.5448], ["Y", 0.7659, 0.2323, 0.7111], ["Y", 0.4899, 0.1921, 0.8813], ["Y", 0.5424, 0.9632, 0.8052], ["O", 0.2618, 0.6927, 0.6067], ["O", 0.7516, 0.2116, 0.4761], ["O", 0.4138, 0.2216, 0.9496], ["O", 0.0568, 0.0911, 0.8932], ["Y", 0.894, 0.5642, 0.578], ["Y", 0.2383, 0.4045, 0.8352], ["O", 0.7994, 0.7459, 0.7092], ["O", 0.8786, 0.3766, 0.4389], ["O", 0.7497, 0.2823, 0.6018], ["Y", 0.6807, 0.6269, 0.6586], ["O", 0.9688, 0.2443, 0.6943], ["O", 0.8773, 0.5856, 0.645], ["O", 0.8204, 0.0368, 0.7248], ["O", 0.9211, 0.7243, 0.7893], ["Y", 0.9974, 0.7477, 0.4997], ["O", 0.5556, 0.3735, 0.8818], ["O", 0.3738, 0.8708, 0.9841], ["O", 0.0704, 0.5342, 0.7199], ["O", 0.0595, 0.9166, 0.7283], ["O", 0.3668, 0.5746, 0.8605], ["O", 0.029, 0.2766, 0.954], ["O", 0.7264, 0.5313, 0.9494], ["Y", 0.6518, 0.7159, 0.5257], ["Y", 0.1495, 0.328, 0.7174], ["Y", 0.8208, 0.0671, 0.8806], ["O", 0.9719, 0.853, 0.6416], ["Y", 0.0563, 0.9025, 0.9121], ["O", 0.8432, 0.487, 0.8054], ["O", 0.3048, 0.9017, 0.6604], ["Ga", 0.6447, 0.152, 0.6059], ["Y", 0.1936, 0.1978, 0.9288], ["O", 0.1211, 0.8521, 0.541], ["Y", 0.807, 0.9029, 0.5977], ["O", 0.5107, 0.213, 0.8096], ["Y", 0.7743, 0.0108, 0.4961], ["O", 0.8656, 0.3853, 0.9867], ["Y", 0.2638, 0.9261, 0.7279], ["O", 0.77, 0.0615, 0.6429], ["Y", 0.1524, 0.8729, 0.6092], ["O", 0.2658, 0.1468, 0.7038], ["O", 0.7782, 0.2653, 0.7741], ["Y", 0.7131, 0.3469, 0.5343], ["Y", 0.3339, 0.4809, 0.6181], ["O", 0.5949, 0.6275, 0.7181], ["Y", 0.2691, 0.7447, 0.8275], ["O", 0.0973, 0.0823, 0.6238], ["Y", 0.9125, 0.4079, 0.9098], ["Y", 0.1017, 0.4162, 0.5164], ["O", 0.6466, 0.8125, 0.6383], ["Y", 0.7824, 0.728, 0.9125], ["O", 0.6308, 0.6428, 0.8757], ["O", 0.816, 0.2784, 0.8684], ["O", 0.7938, 0.9962, 0.9476], ["O", 0.85, 0.7462, 0.5514], ["Ga", 0.1792, 0.5846, 0.7588], ["O", 0.2881, 0.48, 0.5439], ["O", 0.2475, 0.3282, 0.4706], ["O", 0.6696, 0.9156, 0.5453], ["Y", 0.4584, 0.486, 0.7243], ["Y", 0.4306, 0.1811, 0.7473], ["O", 0.6986, 0.8649, 0.7769], ["Y", 0.9561, 0.2054, 0.5875], ["O", 0.5129, 0.0525, 0.6167], ["O", 0.3236, 0.4838, 0.9558], ["O", 0.3634, 0.2892, 0.597], ["O", 0.561, 0.3131, 0.7167], ["O", 0.5415, 0.7077, 0.9573], ["Y", 0.3907, 0.302, 0.526], ["O", 0.9536, 0.771, 0.9571], ["O", 0.7005, 0.5406, 0.5541], ["Y", 0.9767, 0.6996, 0.6905], ["O", 0.5234, 0.4282, 0.4836], ["Y", 0.661, 0.3625, 0.8203], ["O", 0.7825, 0.7938, 0.4701], ["O", 0.0186, 0.5491, 0.4663], ["O", 0.1954, 0.0142, 0.9586], ["O", 0.3487, 0.1148, 0.5056], ["O", 0.253, 0.7361, 0.7567], ["Y", 0.9008, 0.9218, 0.779], ["Ga", 0.513, 0.6294, 0.8355], ["Y", 0.1694, 0.0505, 0.5212], ["O", 0.2036, 0.726, 0.4715], ["O", 0.5706, 0.9986, 0.4721], ["O", 0.1402, 0.2685, 0.7874], ["O", 0.5694, 0.5279, 0.7931], ["Y", 0.9828, 0.0418, 0.6805], ["O", 0.1253, 0.6175, 0.9823], ["Y", 0.4799, 0.0047, 0.5415], ["O", 0.1127, 0.2262, 0.5442], ["Y", 0.6756, 0.9175, 0.7025], ["O", 0.4639, 0.7841, 0.8188], ["O", 0.6172, 0.1284, 0.9798], ["Y", 0.3163, 0.1203, 0.6314], ["Y", 0.7282, 0.6603, 0.7701], ["O", 0.2966, 0.4591, 0.7674], ["O", 0.4605, 0.7686, 0.5495], ["O", 0.9775, 0.9599, 0.472], ["Y", 0.4406, 0.7921, 0.6209], ["O", 0.2995, 0.4201, 0.6815], ["O", 0.916, 0.3797, 0.5479], ["Y", 0.2691, 0.6811, 0.5376], ["O", 0.8797, 0.8744, 0.8768], ["O", 0.9154, 0.5998, 0.8842], ["Ga", 0.9546, 0.6005, 0.8276], ["O", 0.578, 0.1945, 0.5474], ["Y", 0.507, 0.5316, 0.9222], ["Y", 0.9457, 0.2893, 0.8113], ["O", 0.521, 0.0113, 0.7329], ["O", 0.1299, 0.1225, 0.4457], ["O", 0.4895, 0.5923, 0.6372], ["O", 0.2995, 0.9851, 0.5769], ["O", 0.6282, 0.6271, 0.4508], ["O", 0.1711, 0.8861, 0.8574], ["O", 0.9559, 0.0807, 0.8156], ["Y", 0.1647, 0.0816, 0.8297], ["O", 0.0634, 0.3729, 0.8667], ["O", 0.2874, 0.214, 0.8674], ["O", 0.1264, 0.5838, 0.8164]]}, "structure_after_r2scan": {"lattice_angstrom": [[10.88, 0.0, 0.0], [0.0, 10.88, 0.0], [0.0, 0.0, 31.741]], "sites_fractional": [["Si", 0.0295, 0.0216, 0.428], ["Si", 0.2237, 0.244, 0.4299], ["Si", 0.9731, 0.4902, 0.4236], ["Si", 0.2736, 0.7748, 0.4296], ["Si", 0.4867, 0.9764, 0.4321], ["Si", 0.7828, 0.2695, 0.4303], ["Si", 0.5392, 0.5083, 0.4395], ["Si", 0.7259, 0.735, 0.4281], ["Si", 0.1191, 0.3766, 0.3842], ["Si", 0.3785, 0.1309, 0.3923], ["Si", 0.1339, 0.8784, 0.3853], ["Si", 0.3821, 0.6162, 0.394], ["Si", 0.6327, 0.3751, 0.3895], ["Si", 0.8794, 0.123, 0.3868], ["Si", 0.6175, 0.8726, 0.385], ["Si", 0.8666, 0.6309, 0.3837], ["Si", 0.9986, 0.2493, 0.3417], ["Si", 0.2572, 0.0079, 0.3437], ["Si", 0.0018, 0.7539, 0.3433], ["Si", 0.254, 0.5018, 0.3451], ["Si", 0.5013, 0.2517, 0.3457], ["Si", 0.7496, 0.9981, 0.3439], ["Si", 0.4955, 0.7419, 0.3439], ["Si", 0.7475, 0.4989, 0.3422], ["Si", 0.125, 0.125, 0.2999], ["Si", 0.375, 0.375, 0.2999], ["Si", 0.125, 0.625, 0.2999], ["Si", 0.375, 0.875, 0.2999], ["Si", 0.625, 0.125, 0.2999], ["Si", 0.875, 0.375, 0.2999], ["Si", 0.625, 0.625, 0.2999], ["Si", 0.875, 0.875, 0.2999], ["Si", 0.0, 0.0, 0.2571], ["Si", 0.25, 0.25, 0.2571], ["Si", 0.0, 0.5, 0.2571], ["Si", 0.25, 0.75, 0.2571], ["Si", 0.5, 0.0, 0.2571], ["Si", 0.75, 0.25, 0.2571], ["Si", 0.5, 0.5, 0.2571], ["Si", 0.75, 0.75, 0.2571], ["Si", 0.125, 0.375, 0.2142], ["Si", 0.375, 0.125, 0.2142], ["Si", 0.125, 0.875, 0.2142], ["Si", 0.375, 0.625, 0.2142], ["Si", 0.625, 0.375, 0.2142], ["Si", 0.875, 0.125, 0.2142], ["Si", 0.625, 0.875, 0.2142], ["Si", 0.875, 0.625, 0.2142], ["Si", 0.0, 0.25, 0.1714], ["Si", 0.25, 0.0, 0.1714], ["Si", 0.0, 0.75, 0.1714], ["Si", 0.25, 0.5, 0.1714], ["Si", 0.5, 0.25, 0.1714], ["Si", 0.75, 0.0, 0.1714], ["Si", 0.5, 0.75, 0.1714], ["Si", 0.75, 0.5, 0.1714], ["Si", 0.125, 0.125, 0.1285], ["Si", 0.375, 0.375, 0.1285], ["Si", 0.125, 0.625, 0.1285], ["Si", 0.375, 0.875, 0.1285], ["Si", 0.625, 0.125, 0.1285], ["Si", 0.875, 0.375, 0.1285], ["Si", 0.625, 0.625, 0.1285], ["Si", 0.875, 0.875, 0.1285], ["Si", 0.9971, 0.0018, 0.0834], ["Si", 0.2494, 0.25, 0.0848], ["Si", 0.0004, 0.5007, 0.0863], ["Si", 0.2479, 0.7508, 0.0872], ["Si", 0.5034, 0.9979, 0.0851], ["Si", 0.7437, 0.2546, 0.0828], ["Si", 0.4979, 0.4999, 0.0839], ["Si", 0.7484, 0.7547, 0.0839], ["Si", 0.1339, 0.3863, 0.0424], ["Si", 0.3684, 0.1144, 0.0431], ["Si", 0.1188, 0.8642, 0.0428], ["Si", 0.3755, 0.6343, 0.044], ["Si", 0.6073, 0.3721, 0.0356], ["Si", 0.8742, 0.1328, 0.0393], ["Si", 0.6317, 0.8843, 0.0381], ["Si", 0.8707, 0.6213, 0.0433], ["Si", 0.9798, 0.2919, 0.0028], ["Si", 0.2658, 0.9635, 0.0016], ["Si", 0.0171, 0.7156, 0.9996], ["Si", 0.2439, 0.5295, 0.9977], ["Si", 0.4954, 0.2109, 0.9938], ["Si", 0.7337, 0.0355, 0.9926], ["Si", 0.4837, 0.7722, 0.9999], ["Si", 0.7591, 0.4886, 0.9983], ["O", 0.3776, 0.8767, 0.446], ["O", 0.8797, 0.0585, 0.5557], ["O", 0.6221, 0.059, 0.8585], ["O", 0.3191, 0.0198, 0.7905], ["O", 0.0693, 0.6101, 0.5447], ["Y", 0.7532, 0.2395, 0.7145], ["Y", 0.4847, 0.198, 0.8805], ["Y", 0.541, 0.9546, 0.805], ["O", 0.2604, 0.7007, 0.607], ["O", 0.752, 0.2175, 0.4776], ["O", 0.4141, 0.2205, 0.9502], ["O", 0.0527, 0.0944, 0.8945], ["Y", 0.8982, 0.5737, 0.5779], ["Y", 0.2424, 0.3996, 0.8321], ["O", 0.7861, 0.7532, 0.7065], ["O", 0.8813, 0.3802, 0.4414], ["O", 0.7533, 0.2883, 0.6023], ["Y", 0.6881, 0.6263, 0.6558], ["O", 0.9601, 0.2526, 0.701], ["O", 0.8857, 0.6007, 0.6442], ["O", 0.8142, 0.0414, 0.7273], ["O", 0.9249, 0.722, 0.785], ["Y", 0.9985, 0.7566, 0.4993], ["O", 0.5626, 0.3734, 0.8868], ["O", 0.3752, 0.8709, 0.9852], ["O", 0.076, 0.5472, 0.7173], ["O", 0.0532, 0.9201, 0.7303], ["O", 0.3648, 0.5708, 0.8602], ["O", 0.0351, 0.2823, 0.9548], ["O", 0.7334, 0.537, 0.9503], ["Y", 0.652, 0.725, 0.5273], ["Y", 0.1462, 0.3328, 0.7177], ["Y", 0.8175, 0.0739, 0.8802], ["O", 0.972, 0.8672, 0.6438], ["Y", 0.0479, 0.9066, 0.9134], ["O", 0.8453, 0.4884, 0.8029], ["O", 0.3009, 0.9062, 0.6621], ["Ga", 0.6446, 0.1612, 0.6071], ["Y", 0.197, 0.1958, 0.931], ["O", 0.1233, 0.8609, 0.5421], ["Y", 0.8068, 0.9097, 0.5988], ["O", 0.4841, 0.2569, 0.812], ["Y", 0.7736, 0.0169, 0.4966], ["O", 0.8671, 0.3852, 0.9873], ["Y", 0.2588, 0.9328, 0.7295], ["O", 0.7637, 0.0664, 0.6449], ["Y", 0.1516, 0.8873, 0.6103], ["O", 0.2568, 0.1477, 0.7066], ["O", 0.7599, 0.2671, 0.7777], ["Y", 0.7132, 0.3562, 0.5352], ["Y", 0.329, 0.4871, 0.6161], ["O", 0.6486, 0.5476, 0.7141], ["Y", 0.262, 0.7429, 0.83], ["O", 0.0929, 0.0985, 0.6268], ["Y", 0.9203, 0.4101, 0.9089], ["Y", 0.1015, 0.4247, 0.515], ["O", 0.6395, 0.8163, 0.6386], ["Y", 0.783, 0.723, 0.9118], ["O", 0.6277, 0.6405, 0.8777], ["O", 0.8185, 0.2852, 0.8685], ["O", 0.797, 0.0047, 0.9477], ["O", 0.8506, 0.7549, 0.5523], ["Ga", 0.1878, 0.5899, 0.7564], ["O", 0.2882, 0.4888, 0.5432], ["O", 0.2467, 0.3315, 0.4707], ["O", 0.6692, 0.9236, 0.547], ["Y", 0.462, 0.4743, 0.7147], ["Y", 0.4178, 0.1821, 0.7519], ["O", 0.693, 0.8536, 0.7772], ["Y", 0.9563, 0.2131, 0.5871], ["O", 0.5103, 0.066, 0.6186], ["O", 0.3226, 0.4843, 0.9575], ["O", 0.3661, 0.2986, 0.5947], ["O", 0.5451, 0.2939, 0.7132], ["O", 0.5406, 0.7062, 0.9591], ["Y", 0.3915, 0.3101, 0.5245], ["O", 0.9523, 0.7688, 0.9571], ["O", 0.6979, 0.5509, 0.5595], ["Y", 0.9736, 0.7145, 0.693], ["O", 0.5276, 0.4353, 0.4846], ["Y", 0.6548, 0.3769, 0.8236], ["O", 0.7832, 0.7993, 0.471], ["O", 0.0158, 0.5576, 0.4666], ["O", 0.1954, 0.0106, 0.9589], ["O", 0.3506, 0.1204, 0.5062], ["O", 0.259, 0.7426, 0.7585], ["Y", 0.8913, 0.9216, 0.781], ["Ga", 0.5104, 0.6359, 0.8372], ["Y", 0.1701, 0.059, 0.521], ["O", 0.202, 0.7333, 0.4721], ["O", 0.5699, 0.0011, 0.4737], ["O", 0.1391, 0.269, 0.7871], ["O", 0.5715, 0.545, 0.7937], ["Y", 0.9793, 0.0532, 0.6838], ["O", 0.1258, 0.6189, 0.9833], ["Y", 0.4793, 0.0134, 0.5438], ["O", 0.1121, 0.2347, 0.5442], ["Y", 0.6713, 0.9279, 0.701], ["O", 0.4539, 0.7907, 0.8253], ["O", 0.6173, 0.1286, 0.9809], ["Y", 0.3168, 0.1383, 0.6333], ["Y", 0.7346, 0.6473, 0.7667], ["O", 0.299, 0.4573, 0.7613], ["O", 0.4603, 0.7766, 0.5527], ["O", 0.9791, 0.9662, 0.4731], ["Y", 0.4357, 0.796, 0.6239], ["O", 0.2918, 0.4046, 0.6754], ["O", 0.9156, 0.3894, 0.5481], ["Y", 0.2683, 0.6917, 0.5379], ["O", 0.8727, 0.8783, 0.876], ["O", 0.9172, 0.6012, 0.8812], ["Ga", 0.9594, 0.6, 0.8248], ["O", 0.5809, 0.2021, 0.5488], ["Y", 0.5056, 0.5316, 0.9246], ["Y", 0.9396, 0.292, 0.8099], ["O", 0.5169, 0.0116, 0.7359], ["O", 0.1307, 0.1269, 0.4463], ["O", 0.4776, 0.5947, 0.6481], ["O", 0.2957, 0.0023, 0.5793], ["O", 0.6296, 0.6324, 0.4524], ["O", 0.1613, 0.8864, 0.8579], ["O", 0.9483, 0.0835, 0.8166], ["Y", 0.1567, 0.0834, 0.8317], ["O", 0.0633, 0.3766, 0.8634], ["O", 0.2811, 0.2131, 0.8689], ["O", 0.1303, 0.5811, 0.8136]]}, "definitions": "The barrier for holes is the channel's valence edge less the insulator's, and that for electrons is the insulator's conduction edge less the channel's. By our own rule, the glass's valence edge passes over one filled level for every 20 anions, which in oxides usually puts it 0.2 to 0.7 eV under the highest, and with nitrogen can put it further. Its conduction edge passes over up to as many empty levels that are spread over fewer than ten atoms.", "run_times": ["r²SCAN and HSE06 on the channel's crystal in our DFT code (8 atoms): 26 s on 16 vCPUs (Intel Xeon).", "melt, quench and vibrations of the glass with PET-MAD, 6 runs (100 atoms): 735 to 2,559 s each on 4 vCPUs (AMD EPYC, Intel Xeon).", "r²SCAN relaxation of the glass in our DFT code, 6 runs (100 atoms): 115 to 402 s each on 16 vCPUs (AMD EPYC, Intel Xeon).", "levels of the glass in our DFT code, once with HSE06 and twice with dielectric-dependent PBE0, 6 runs (100 atoms): 218 to 368 s each on 16 vCPUs (AMD EPYC).", "melt and quench of the insulator on the channel with PET-MAD, 10 runs (214 atoms): 876 to 2,015 s each on 16 vCPUs (AMD EPYC).", "r²SCAN relaxation of the stack in our DFT code, 10 runs (214 atoms): 129 to 292 s each on 16 vCPUs (AMD EPYC, Intel Xeon)."]}